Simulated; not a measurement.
{"formula": "VTeS2", "space_group": "P2/m", "property": "magnetic ground state among collinear orders", "method": {"name": "r²SCAN+rVV10", "program": "dft", "known_error": "On metals of V to Ni other than oxides and halides in our tests, it told rightly whether a magnet has a net moment or is an antiferromagnet in 82 of 96, made strong magnets' net moments 14% too large on average, and gave moments to 13 of 22 that have no magnetic order. Its competing phases and elements may have used one too. Put on one zero, their energies agreed within 0.13 meV per atom in nine of ten, but about one magnetic run in fifty ended in another state."}, "notes": ["The moments are spins alone, and a site's is that within a sphere whose radius is about 0.4 of its atom's shortest bond.", "A label such as V1 counts that element's sites, in the structure's order.", "The values with spin–orbit coupling rest on a further run, with no atom moved and the spins started along c. All the others leave it out.", "The polarisation is averaged over about 0.1 eV.", "Moments that are too large can reverse the polarisation's sign, as they do in iron.", "In our tests, without rVV10, r²SCAN made most magnetic metals' net moments too large, a few by over half. A weak moment can be several times too large, and even a large one may not be real.", "Without a U, r²SCAN+rVV10 can turn an insulating sulfide or selenide with moments into a metal, as r²SCAN did GaV₄S₈ in our tests, though most such metals had no gap in HSE06 either."], "caution": "Some of these results are doubtful; see the notes after them.", "values": {"magnetic_order": "ferromagnetic", "kind_of_order_is_decided_in_this_method": false, "net_moment_μB_per_formula_unit": 0.8, "magnetisation_T": 0.1, "site_moments_μB": {"V1": 0.83, "V2": 0.91, "S1": -0.08, "S2": -0.08}, "spin_polarisation_at_fermi_level_percent": 9, "with_spin_orbit": {"sizes_of_spin_moments_μB": {"V": 0.85}, "net_spin_moment_μB_per_formula_unit": 0.79}, "without_it_on_the_same_k_points": {"sizes_of_spin_moments_μB": {"V": 0.84}, "net_spin_moment_μB_per_formula_unit": 0.78}, "list_of_orders": [{"order": "parallel spins", "energy_meV_per_magnetic_atom": 0}, {"order": "spins opposed in none of the V1–V1 pairs at 3.19 Å, none of the V2–V2 pairs at 3.19 Å, none of the V1–V2 pairs at 3.21 Å and all of the V1–V1 pairs at 10.17 Å", "energy_meV_per_magnetic_atom": 0.6}, {"order": "spins opposed in all of the V1–V1 pairs at 3.19 Å, none of the V2–V2 pairs at 3.19 Å, half of the V1–V2 pairs at 3.21 Å and all of the V1–V1 pairs at 10.17 Å", "energy_meV_per_magnetic_atom": 17.4}]}, "structure": {"cell": {"a": 5.606, "b": 3.176, "c": 10.17, "beta": 99.29}, "sites": [["V", "1a", 0, 0, 0], ["V", "1e", 0.5, 0.5, 0], ["Te", "2m", 0.2485, 0, 0.5514], ["S", "2m", 0.3732, 0, 0.144], ["S", "2n", 0.1248, 0.5, 0.856]], "relaxed_in": "r²SCAN+rVV10", "starting_structure": "a calculated one from the Alexandria database"}, "ground_state": {"method": "r²SCAN+rVV10", "program": "dft", "energy_above_hull_meV_per_atom": 66}, "notes_on_the_results": {"notes": ["By their coarse meshes of k-points, the list's energies can be several meV off.", "The magnetic order is undecided, since the lowest states are too close to rank with confidence. One of them has opposed spins and no net moment, and the values are for another.", "This is the lowest state found from 19 collinear starts. The list's distances and energies, per V, are from rougher runs with fewer k-points, on the structure relaxed from parallel spins. With the two compared states relaxed and with the full k-points, the best other state lies 0.7 meV per V higher. The list leaves out further states, from +21 up."]}}